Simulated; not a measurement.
{"material": "amorphous SiO₂/largely crystalline HfO₂ with an oxide layer of 50% Sc and 50% Zr", "family": "dipole layers between amorphous silica and largely crystalline hafnia", "design": {"dopant": "Sc", "codopant": "Zr", "share": 50}, "added_cations_1e14_per_cm2": {"Sc": 3.63, "Zr": 3.63}, "method": "Learned potentials made this structure. NEP89 quenched the two films, and PET-MAD relaxed them, and then, with every mass set to 25 u, melted the middle of the stack at 5000 K, held it at 3200 K for 4.5 ps, cooled it to 1400 K in 9 ps and then to 100 K, and relaxed it. r²SCAN at 500 eV (PAW, Γ point, dipole correction) then relaxed it for up to 12 steps, towards 0.12 eV/Å. Atoms tagged 0 stayed where the potentials put them, and those tagged 2 moved as one body. The undoped stacks' and crystalline oxides' values were calculated beforehand in the DFT code, with the same PAW files. A threshold shift is the vacuum step of a blank, which is the same stack with a layer of HfO₂, less this stack's.", "check_against_measurements": "This method missed its check: for six elements, differences between mean shifts were 0.32 V off, where 0.25 was allowed and predicting no change gives 0.44. That supports a large change's direction, and not its size. The other quantities are unchecked. Measured with Sc alone, in other stacks: −0.05 V for a whole film of its oxide, with fixed charge taken out (Adachi et al., ECS Transactions 11(4), 157, 2007). No measured shift was compared for Zr.", "limits": "There is no silicon channel, gate metal or fixed charge, and the layer was put at the interface by hand. The potentials have no explicit long-range electrostatics. PET-MAD's energies favour large dipoles more than r²SCAN's do, so it probably exaggerates differences between layers. The slab's free faces can set its gap. The melt's height is fixed by an assumed volume for each oxide, which the added thickness mostly repeats.", "note": "This is one small glass. Its step scatters from glass to glass by 0.6 to 1.2 V, depending on the layer, so only the mean of many is a prediction. A state's shares are as the DFT code divides it among the atoms, and another division would give other shares.", "zero_of_the_shifts": "The blank only adds HfO₂ to HfO₂, which should shift nothing, yet its vacuum step lies 0.26 ± 0.05 V from that of the stack with no layer, for an unknown cause. So the zero of these shifts is unsure by about that much, and those from the blank were mostly more negative than the measured ones. This layer's mean shift is negative from the blank and positive from the stack with no layer, so the calculation doesn't show which way it moves a threshold.", "threshold_shift_of_all_cells_V": {"mean": -0.01, "standard_error": 0.059, "cells": 127, "mean_from_the_stack_with_no_layer": 0.251}, "r2SCAN": {"vacuum_step_hafnia_less_silica_eV": -2.247, "slab_gap_eV": 3.738, "highest_filled_state_shares": {"Si": 0.03, "O": 0.96, "Hf": 0.0, "Zr": 0.01, "Sc": 0.0}, "lowest_empty_state_shares": {"Si": 0.0, "O": 0.4, "Hf": 0.6, "Zr": 0.0, "Sc": 0.0}, "threshold_shift_V": 0.843, "largest_force_left_eV_per_angstrom": 0.111, "dopants": {"Sc": {"effective_coordination_number": 4.9, "oxygen_bond_angstrom": 2.047, "share_of_its_oxygens_on_Si": 0.28, "share_of_its_oxygens_on_Hf": 0.61}, "Zr": {"effective_coordination_number": 4.87, "oxygen_bond_angstrom": 2.045, "share_of_its_oxygens_on_Si": 0.58, "share_of_its_oxygens_on_Hf": 0.37}}, "Si_O_Si_bridges": 41, "oxygens_on_one_Si": 14, "O_O_bonds": 0}, "structure_from_the_learned_potentials": {"cell_angstrom": [10.5, 10.5, 29.0], "elements": "Si O Si O O Si Si O Si O O O O Si O Si O O O O Si O Si O O Si Si Si O O O O Si O O Si O O O Si O O O Si O Si O O O O O O O Si Si O O O O O O O Si Si Si O Si O O Si O O O Hf O O O Hf Hf O Hf O O O O O O O O O O Hf O O O Hf O O O Hf O O O O O Hf O O O Hf O Hf O Hf Hf O Hf O O O O O Hf Hf O Hf Hf O O O Hf O Hf Hf O O Hf O O O Hf O Hf Hf O O Zr Zr O O O O O Sc O O O Zr O Sc Sc Zr O O O Sc", "tags": "0000110001101111111110100001111010101101010011010100110011100000000011001221112122121221222111111121221122212212212212111222111122122112212221111111111111111111111111", "positions_angstrom": [[4.75, 7.036, 8.681], [2.42, 5.132, 5.935], [0.911, 1.338, 6.2], [9.968, 1.146, 5.431], [8.293, 0.797, 12.144], [7.361, 5.678, 9.334], [4.015, 5.354, 6.313], [6.361, 6.863, 8.891], [9.177, 10.267, 5.864], [10.257, 7.83, 9.949], [5.47, 0.559, 11.825], [8.077, 5.046, 8.034], [0.707, 5.959, 17.469], [4.083, 0.885, 10.995], [6.785, 4.49, 10.264], [1.331, 2.138, 14.392], [3.328, 4.902, 10.23], [9.107, 7.429, 12.582], [4.496, 0.794, 9.417], [1.906, 8.928, 9.588], [1.944, 4.714, 9.436], [4.184, 5.686, 7.922], [1.8, 9.263, 11.19], [8.884, 2.545, 8.146], [4.571, 6.675, 5.524], [6.017, 2.934, 6.288], [1.333, 4.062, 6.528], [6.843, 1.363, 11.47], [6.973, 9.33, 14.182], [7.991, 4.262, 16.375], [2.949, 10.355, 11.462], [9.097, 10.41, 7.504], [0.163, 6.847, 16.217], [2.568, 8.235, 5.544], [3.491, 2.363, 11.265], [8.727, 3.839, 7.172], [0.332, 9.876, 11.704], [7.002, 1.272, 9.845], [7.56, 3.459, 6.083], [9.03, 7.667, 10.989], [10.188, 4.301, 6.535], [6.559, 2.81, 12.087], [1.618, 2.688, 5.694], [0.97, 7.788, 8.896], [1.439, 6.227, 9.046], [9.364, 10.393, 11.182], [4.386, 8.223, 7.62], [6.261, 0.778, 15.762], [6.209, 0.022, 7.54], [9.746, 0.829, 9.938], [0.701, 8.116, 7.362], [10.209, 9.089, 5.343], [1.369, 2.168, 12.746], [2.183, 3.195, 11.777], [6.171, 10.5, 5.91], [0.667, 1.459, 7.8], [8.325, 6.387, 10.384], [5.461, 5.351, 12.311], [4.228, 7.348, 10.167], [5.818, 1.536, 5.448], [7.659, 10.104, 5.334], [1.819, 3.884, 8.05], [4.148, 8.184, 5.998], [5.887, 1.155, 8.649], [1.2, 8.951, 6.058], [4.926, 4.071, 5.895], [9.696, 1.158, 8.39], [5.078, 9.391, 5.408], [7.99, 4.769, 12.883], [6.724, 4.416, 11.904], [1.77, 10.483, 6.07], [5.759, 2.565, 7.858], [4.135, 7.778, 19.477], [4.318, 2.515, 23.242], [0.317, 9.519, 21.654], [6.74, 4.186, 20.053], [4.174, 2.407, 17.797], [5.25, 9.468, 19.469], [6.984, 7.765, 22.139], [3.266, 5.162, 16.571], [4.32, 6.014, 23.241], [3.174, 0.766, 23.664], [4.206, 9.873, 17.572], [5.616, 7.764, 23.611], [6.914, 7.708, 16.048], [0.32, 6.017, 21.653], [5.568, 9.518, 21.655], [1.6, 0.742, 20.02], [0.365, 4.265, 23.608], [8.094, 2.515, 21.85], [8.096, 6.016, 21.848], [2.884, 4.002, 18.038], [6.685, 7.802, 19.973], [4.052, 9.232, 14.81], [4.268, 4.378, 19.436], [5.242, 6.196, 19.635], [6.941, 2.551, 18.04], [0.039, 3.082, 14.725], [8.424, 4.266, 23.661], [0.243, 5.944, 19.445], [5.565, 2.517, 21.655], [3.176, 7.766, 23.663], [2.623, 2.886, 15.009], [8.978, 9.134, 18.851], [0.314, 2.514, 21.651], [9.569, 2.514, 23.238], [3.173, 4.266, 23.666], [9.436, 7.896, 16.603], [5.615, 4.264, 23.611], [9.572, 9.514, 23.242], [6.699, 0.76, 19.968], [9.569, 6.014, 23.239], [0.368, 0.766, 23.61], [7.863, 4.515, 18.395], [1.732, 4.266, 22.138], [2.846, 9.516, 21.851], [2.888, 0.71, 18.204], [5.568, 6.015, 21.654], [4.176, 0.756, 19.777], [1.034, 7.746, 19.921], [1.583, 4.364, 19.845], [8.426, 0.767, 23.666], [4.32, 9.516, 23.24], [6.982, 0.766, 22.14], [9.608, 3.963, 19.199], [0.246, 9.619, 19.524], [7.736, 7.738, 17.941], [8.934, 0.461, 16.487], [2.843, 2.516, 21.853], [2.847, 6.014, 21.851], [5.462, 2.434, 19.521], [5.616, 0.767, 23.613], [1.732, 0.765, 22.136], [5.624, 9.381, 15.879], [9.537, 9.498, 14.371], [8.094, 9.516, 21.858], [1.734, 7.766, 22.137], [1.579, 2.418, 17.948], [8.425, 7.763, 23.665], [0.367, 7.767, 23.61], [6.982, 4.266, 22.137], [1.251, 9.966, 17.818], [6.515, 2.736, 15.972], [0.36, 2.471, 19.558], [9.857, 6.031, 15.039], [6.608, 9.472, 17.916], [8.976, 4.195, 14.537], [3.606, 4.604, 14.665], [7.848, 2.46, 14.544], [5.378, 3.904, 14.977], [2.209, 7.975, 12.118], [8.373, 9.159, 10.835], [9.593, 1.003, 19.417], [0.14, 9.894, 16.055], [3.566, 6.505, 13.881], [2.684, 4.454, 12.701], [8.867, 6.298, 18.888], [8.414, 7.919, 14.412], [6.454, 6.002, 18.064], [8.108, 0.461, 14.563], [2.626, 8.178, 14.16], [3.723, 6.168, 11.723], [1.226, 7.898, 15.588], [1.192, 3.756, 10.574], [1.206, 0.656, 15.01], [8.036, 0.478, 18.294]]}, "structure_after_r2SCAN": {"cell_angstrom": [10.5, 10.5, 29.0], "elements": "Si O Si O O Si Si O Si O O O O Si O Si O O O O Si O Si O O Si Si Si O O O O Si O O Si O O O Si O O O Si O Si O O O O O O O Si Si O O O O O O O Si Si Si O Si O O Si O O O Hf O O O Hf Hf O Hf O O O O O O O O O O Hf O O O Hf O O O Hf O O O O O Hf O O O Hf O Hf O Hf Hf O Hf O O O O O Hf Hf O Hf Hf O O O Hf O Hf Hf O O Hf O O O Hf O Hf Hf O O Zr Zr O O O O O Sc O O O Zr O Sc Sc Zr O O O Sc", "tags": "0000110001101111111110100001111010101101010011010100110011100000000011001221112122121221222111111121221122212212212212111222111122122112212221111111111111111111111111", "positions_angstrom": [[4.75, 7.036, 8.681], [2.42, 5.132, 5.935], [0.911, 1.338, 6.2], [9.968, 1.146, 5.431], [8.272, 0.8, 12.114], [7.352, 5.674, 9.324], [4.015, 5.354, 6.313], [6.361, 6.863, 8.891], [9.177, 10.267, 5.864], [10.259, 7.831, 9.943], [5.444, 0.57, 11.813], [8.077, 5.046, 8.034], [0.738, 6.051, 17.341], [4.062, 0.914, 10.979], [6.733, 4.514, 10.256], [1.381, 2.253, 14.401], [3.321, 4.898, 10.218], [9.109, 7.446, 12.543], [4.486, 0.815, 9.41], [1.886, 8.964, 9.551], [1.938, 4.719, 9.425], [4.184, 5.686, 7.922], [1.777, 9.298, 11.145], [8.884, 2.545, 8.146], [4.571, 6.675, 5.524], [6.017, 2.934, 6.288], [1.333, 4.062, 6.528], [6.819, 1.363, 11.446], [6.979, 9.394, 14.074], [8.026, 4.34, 16.253], [2.923, 10.386, 11.447], [9.097, 10.41, 7.504], [0.175, 6.933, 16.094], [2.568, 8.235, 5.544], [3.488, 2.397, 11.262], [8.727, 3.839, 7.172], [0.316, 9.889, 11.683], [7.005, 1.263, 9.835], [7.56, 3.459, 6.083], [9.018, 7.672, 10.954], [10.188, 4.301, 6.535], [6.544, 2.806, 12.067], [1.618, 2.688, 5.694], [0.97, 7.788, 8.896], [1.444, 6.236, 9.049], [9.348, 10.396, 11.16], [4.386, 8.223, 7.62], [6.253, 0.855, 15.625], [6.209, 0.022, 7.54], [9.746, 0.843, 9.939], [0.701, 8.116, 7.362], [10.209, 9.089, 5.343], [1.39, 2.228, 12.762], [2.181, 3.24, 11.759], [6.171, 10.5, 5.91], [0.667, 1.459, 7.8], [8.328, 6.381, 10.362], [5.355, 5.282, 12.325], [4.216, 7.374, 10.155], [5.818, 1.536, 5.448], [7.659, 10.104, 5.334], [1.819, 3.884, 8.05], [4.148, 8.184, 5.998], [5.887, 1.155, 8.649], [1.2, 8.951, 6.058], [4.926, 4.071, 5.895], [9.696, 1.158, 8.39], [5.078, 9.391, 5.408], [7.926, 4.836, 12.831], [6.658, 4.417, 11.888], [1.77, 10.483, 6.07], [5.759, 2.565, 7.858], [4.133, 7.853, 19.34], [4.294, 2.604, 23.087], [0.294, 9.607, 21.498], [6.717, 4.279, 19.903], [4.156, 2.48, 17.662], [5.225, 9.547, 19.315], [6.96, 7.854, 21.984], [3.326, 5.305, 16.468], [4.297, 6.102, 23.086], [3.151, 0.854, 23.508], [4.186, 9.948, 17.444], [5.593, 7.852, 23.456], [6.908, 7.766, 15.929], [0.296, 6.106, 21.498], [5.544, 9.606, 21.5], [1.59, 0.833, 19.875], [0.341, 4.354, 23.453], [8.07, 2.604, 21.695], [8.072, 6.104, 21.693], [2.87, 4.075, 17.854], [6.677, 7.881, 19.823], [4.052, 9.331, 14.686], [4.246, 4.462, 19.266], [5.232, 6.262, 19.472], [6.927, 2.638, 17.91], [0.094, 3.196, 14.745], [8.4, 4.354, 23.506], [0.245, 6.023, 19.3], [5.542, 2.605, 21.5], [3.152, 7.855, 23.508], [2.679, 3.002, 15.017], [8.96, 9.222, 18.723], [0.291, 2.603, 21.496], [9.546, 2.603, 23.083], [3.15, 4.354, 23.511], [9.44, 7.97, 16.486], [5.592, 4.353, 23.456], [9.548, 9.603, 23.086], [6.682, 0.848, 19.824], [9.545, 6.103, 23.083], [0.344, 0.855, 23.455], [7.87, 4.597, 18.255], [1.709, 4.354, 21.982], [2.822, 9.605, 21.696], [2.868, 0.79, 18.052], [5.544, 6.103, 21.499], [4.156, 0.833, 19.634], [1.026, 7.832, 19.786], [1.583, 4.438, 19.694], [8.402, 0.856, 23.511], [4.296, 9.604, 23.085], [6.959, 0.854, 21.985], [9.607, 4.059, 19.076], [0.229, 9.703, 19.381], [7.726, 7.816, 17.816], [8.923, 0.53, 16.369], [2.819, 2.605, 21.698], [2.823, 6.103, 21.696], [5.434, 2.521, 19.365], [5.592, 0.856, 23.458], [1.709, 0.853, 21.981], [5.63, 9.455, 15.737], [9.54, 9.579, 14.259], [8.071, 9.604, 21.702], [1.711, 7.854, 21.982], [1.548, 2.493, 17.792], [8.402, 7.851, 23.51], [0.343, 7.855, 23.454], [6.958, 4.354, 21.982], [1.24, 10.023, 17.697], [6.56, 2.798, 15.842], [0.354, 2.559, 19.402], [9.88, 6.106, 14.928], [6.589, 9.551, 17.772], [9.009, 4.266, 14.427], [3.674, 4.708, 14.571], [7.912, 2.525, 14.44], [5.438, 3.994, 14.897], [2.17, 7.989, 12.043], [8.36, 9.165, 10.793], [9.59, 1.092, 19.258], [0.133, 9.982, 15.94], [3.556, 6.61, 13.811], [2.636, 4.52, 12.683], [8.876, 6.381, 18.742], [8.416, 7.985, 14.343], [6.461, 6.075, 17.918], [8.108, 0.525, 14.433], [2.617, 8.284, 14.054], [3.674, 6.208, 11.686], [1.222, 8.0, 15.476], [1.171, 3.783, 10.57], [1.266, 0.768, 15.014], [8.022, 0.552, 18.164]]}, "run_times": ["melt and quench of 2 cells with the learned potential PET-MAD, 64 runs (166 atoms): 2,042 to 5,586 s each on 4 vCPUs (AMD EPYC, Intel Xeon).", "r²SCAN relaxation, 128 runs (166 atoms): 121 to 901 s each on 16 vCPUs (AMD EPYC, Intel Xeon).", "HSE06 single point, 4 runs (166 atoms): 577 to 1,641 s each on 16 vCPUs (AMD EPYC, Intel Xeon)."]}